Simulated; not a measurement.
{"title": "Mn dissolved in CsCl-type RuSi", "series": ["Guests in CsCl-type RuSi, between the sites", "Guests in CsCl-type RuSi, on the Ru site", "Guests in CsCl-type RuSi, on the Si site", "Mn in silicides, between the sites", "Mn in silicides, on a metal's site", "Mn in silicides, on a non-metal's site"], "method": "Plane-wave PAW DFT in our DFT code, in a neutral periodic cell of the ideal crystal, of fixed size, at 0 K, with no zero-point energy or spin–orbit coupling. The learned potential PET-OMat-S 1.0 proposed starting structures, and gives none of the values. r²SCAN relaxed them with quicker settings: a 2×2×2 k-mesh, a smearing of 0.2 eV, coarser grids, larger cores for a host's late metals, and plane waves that fade out around 390 eV. r²SCAN's energies are single points at those structures, on a 6×6×6 mesh (interpolated from a coarser one) with that cutoff at 510 eV and a search for lower electronic and magnetic states, and are extrapolated from a smearing of 0.1 eV to none. PBEsol, RPBE and optB86b-vdW gave single points on the coarse mesh, with spin only where r²SCAN has moments and with those structures stretched to each one's own lattice, and take r²SCAN's correction for the mesh.", "definitions": "A solution energy is that of putting one guest atom in the crystal, and is positive where that costs energy. The guest comes from face-centred cubic Mn (not the measured α phase), begun antiferromagnetic, whose atoms' moments, in μB, are 3.7 in r²SCAN, 0.8 in PBEsol, 2.1 in RPBE and 1.3 in optB86b-vdW. A removed host atom goes to a reservoir at either of two limits. Each is where the host meets that pure element (hexagonal close-packed Ru; diamond-cubic Si) or, if that comes first, where the other element's vacancies cost nothing. Each method has its own limits, which are named as in r²SCAN. These are outer bounds, which ignore antisites, the host's other compounds and any that the guest would form. A relaxation volume is by how much the defect would swell a free crystal, from the cell's pressure. The strain energy is roughly what that swelling would take off the solution energy, and hasn't been taken off. A route's highest saddle includes the making of any vacancy, and so is its activation energy in equilibrium, along its easiest direction. Routes and sites that aren't listed aren't compared, and may be lower.", "known_errors": "These solution energies haven't been checked against measurements. Interstitials' barriers in compounds haven't been checked against measurements. In compounds, activation energies were on average 51% off the measured ones, and 9 of 10 were too high. That misses our mark for the values. In tests, a final mesh 1.6 times as dense moved 9 solution energies by 0.03 eV on average (0.9% of their size, and 0.06 eV at most). Cells of twice the size moved 15 solution energies by 0.05 eV on average (1.4% of their size, and 0.19 eV at most). VASP in our DFT code's place moved 9 solution energies by 0.01 eV on average (0.3% of their size, and 0.03 eV at most).", "doubts": ["Some of these results are doubtful; see the notes after them."], "host": {"name": "CsCl-type RuSi", "structure": "CsCl type", "space_group": "Pm-3m (221)", "r²SCAN lattice constants, Å": [2.914, 2.914, 2.914], "r²SCAN bulk modulus, GPa": 279, "supercell": "108 sites, at least 12.36 Å from their images", "formation energy, eV per atom": {"r²SCAN": -0.65, "PBEsol": -0.71, "RPBE": -0.6, "optB86b-vdW": -0.59}, "r²SCAN mean Bader charges, e": {"Ru": -0.78, "Si": 0.78}, "r²SCAN chemical potentials, in eV from the pure elements'": {"Si-rich": {"Ru": -1.3, "Si": 0.0}}}, "sites": {"on the Ru site": {"solution energy, eV": {"against pure Ru": {"r²SCAN": 0.73, "PBEsol": 0.33, "RPBE": 0.46, "optB86b-vdW": 0.35}, "Ru-rich (where Si vacancies cost nothing)": {"PBEsol": -0.17, "optB86b-vdW": -0.23}, "Si-rich": {"r²SCAN": -0.57, "PBEsol": -1.1, "RPBE": -0.74, "optB86b-vdW": -0.83}}, "in r²SCAN": {"guest's nearest atoms' distances, Å": {"Si": [2.45, 2.45, 2.45, 2.45, 2.45, 2.45, 2.45, 2.45], "Ru": [2.92, 2.92, 2.92, 2.92, 2.92, 2.92]}, "guest's Bader charge, e": -0.02, "guest's Bader volume, Å³": 10.6, "guest's moment, μB": 0.0, "relaxation volume, Å³": -4.0, "those distances in the perfect crystal, Å": {"Si": [2.52, 2.52, 2.52, 2.52, 2.52, 2.52, 2.52, 2.52], "Ru": [2.91, 2.91, 2.91, 2.91, 2.91, 2.91]}, "guest's distance from the site, Å": 0.0, "largest move of a host atom, Å": 0.07, "strain energy of the fixed cell, eV": 0.01, "atoms around the guest (x y z from it, Å)": "Si 1.42 1.42 1.42; Si 1.42 -1.42 1.42; Si 1.42 1.42 -1.42; Si 1.42 -1.42 -1.42; Si -1.42 -1.42 1.42; Si -1.42 1.42 1.42; Si -1.42 1.42 -1.42; Si -1.42 -1.42 -1.42; Ru 2.92 0.00 0.00; Ru 0.00 -2.92 0.00; Ru 0.00 2.92 0.00; Ru -2.92 0.00 0.00; Ru 0.00 0.00 -2.92; Ru 0.00 0.00 2.92"}}, "on the Si site": {"solution energy, eV": {"against pure Si": {"r²SCAN": -0.05, "PBEsol": 0.88, "RPBE": 0.4, "optB86b-vdW": 0.55}, "Ru-rich (where Si vacancies cost nothing)": {"PBEsol": -0.04, "RPBE": -0.07, "optB86b-vdW": -0.06}, "Si-rich": {"r²SCAN": -0.05, "PBEsol": 0.88, "RPBE": 0.4, "optB86b-vdW": 0.55}}, "in r²SCAN": {"guest's nearest atoms' distances, Å": {"Ru": [2.58, 2.58, 2.58, 2.58, 2.58, 2.58, 2.58, 2.58], "Si": [2.88, 2.88, 2.88, 2.88, 2.88, 2.88]}, "guest's Bader charge, e": 0.83, "guest's Bader volume, Å³": 9.2, "guest's moment, μB": 3.71, "relaxation volume, Å³": 1.3, "those distances in the perfect crystal, Å": {"Ru": [2.52, 2.52, 2.52, 2.52, 2.52, 2.52, 2.52, 2.52], "Si": [2.91, 2.91, 2.91, 2.91, 2.91, 2.91]}, "guest's distance from the site, Å": 0.0, "largest move of a host atom, Å": 0.06, "strain energy of the fixed cell, eV": 0.0, "atoms around the guest (x y z from it, Å)": "Ru 1.49 1.49 1.49; Ru 1.49 -1.49 1.49; Ru 1.49 1.49 -1.49; Ru -1.49 -1.49 1.49; Ru 1.49 -1.49 -1.49; Ru -1.49 1.49 1.49; Ru -1.49 1.49 -1.49; Ru -1.49 -1.49 -1.49; Si 0.00 0.00 2.88; Si 0.00 0.00 -2.88; Si 2.88 0.00 0.00; Si 0.00 2.88 0.00; Si 0.00 -2.88 0.00; Si -2.88 0.00 0.00"}}, "added, as an interstitial": {"solution energy, eV": {"r²SCAN": 6.36, "PBEsol": 6.09, "RPBE": 5.65, "optB86b-vdW": 5.71}, "agreement": "r²SCAN, PBEsol, RPBE and optB86b-vdW put it from 5.65 to 6.36 eV, a spread of 11% of r²SCAN's value.", "in r²SCAN": {"form": "The guest is on a site of Si, 0.15 Å from its centre. An atom of Si (2.6 Å from the guest) lies off the sites, 2.13 Å from an atom of Si.", "guest's nearest atoms' distances, Å": {"Ru": [2.62, 2.62, 2.63, 2.63, 2.67, 2.67, 2.67, 2.67], "Si": [2.65, 2.69, 2.95, 2.96, 2.97, 2.97, 2.98]}, "guest's moment, μB": 3.78, "relaxation volume, Å³": 26.0, "atoms around the guest (x y z from it, Å)": "Ru 1.56 -1.61 1.37; Ru -1.56 -1.61 1.37; Ru 1.52 1.41 -1.63; Ru -1.52 1.41 -1.63; Si 0.00 1.35 2.28; Ru -1.91 1.40 1.22; Ru 1.91 1.40 1.22; Ru 1.48 -1.56 -1.58; Ru -1.48 -1.56 -1.58; Si 0.00 2.69 -0.02; Si 0.00 -0.06 -2.95; Si 0.00 -2.96 -0.11; Si 2.96 -0.15 -0.17; Si -2.96 -0.15 -0.17; Si 0.00 -0.69 2.90", "strain energy of the fixed cell, eV": 0.44}}}, "compared": {"Ru-rich (where Si vacancies cost nothing)": {"lowest of these sites": {"r²SCAN": "Si site", "PBEsol": "Ru site", "RPBE": "Ru site", "optB86b-vdW": "Ru site"}, "each route's highest saddle over the guest on its lowest site, eV": {"as an interstitial": {"r²SCAN": 7.12, "PBEsol": 6.42, "RPBE": 6.15, "optB86b-vdW": 6.1}, "by Ru vacancies": {"r²SCAN": 4.93, "PBEsol": 5.88, "RPBE": 4.89, "optB86b-vdW": 5.45}, "by Si vacancies": {"r²SCAN": 3.32, "PBEsol": 3.49, "RPBE": 3.15, "optB86b-vdW": 3.24}}, "lowest of these routes": {"r²SCAN": "by Si vacancies", "PBEsol": "by Si vacancies", "RPBE": "by Si vacancies", "optB86b-vdW": "by Si vacancies"}}, "Si-rich": {"lowest of these sites": {"r²SCAN": "Ru site", "PBEsol": "Ru site", "RPBE": "Ru site", "optB86b-vdW": "Ru site"}, "each route's highest saddle over the guest on its lowest site, eV": {"as an interstitial": {"r²SCAN": 7.37, "PBEsol": 7.35, "RPBE": 6.62, "optB86b-vdW": 6.71}, "by Ru vacancies": {"r²SCAN": 4.64, "PBEsol": 4.96, "RPBE": 4.42, "optB86b-vdW": 4.85}, "by Si vacancies": {"r²SCAN": 4.11, "PBEsol": 6.25, "RPBE": 4.56, "optB86b-vdW": 5.04}}, "lowest of these routes": {"r²SCAN": "by Si vacancies", "PBEsol": "by Ru vacancies", "RPBE": "by Ru vacancies", "optB86b-vdW": "by Ru vacancies"}}}, "notes_on_the_results": {"doubts": ["In r²SCAN the guest and a vacancy on the Si sites still repel by 0.27 eV when 5.05 Å apart. If that comes from the cell's size, that site's solution, binding and activation energies are off by up to as much.", "The route by Ru vacancies has doubts, which its own record lists.", "The route by Si vacancies has doubts, which its own record lists."]}, "run_times": ["r²SCAN relaxation of the perfect supercell, in our DFT code (108 atoms): 90 s on 16 vCPUs (Intel Xeon).", "r²SCAN single points at the full cutoff, on the fine mesh with a search for lower electronic states, and on the coarse mesh, in our DFT code, 6 runs (108 to 109 atoms): 32 to 51 s each on one H100.", "single points in PBEsol, RPBE, optB86b-vdW, in our DFT code, 4 runs (108 to 109 atoms): 10 to 60 s each on one H100.", "relaxations of a reference crystal or molecule in each functional, in our DFT code, 8 runs (2 to 8 atoms): 6 to 33 s each on 8 vCPUs (AMD EPYC).", "a search for single sites' forms with the learned potential PET-OMat-S 1.0, which only proposes structures, 2 runs (108 atoms): 41 to 47 s each on 4 vCPUs (AMD EPYC).", "r²SCAN relaxations of one site, in our DFT code, 2 runs (108 atoms): 70 to 119 s each on 8 vCPUs (AMD EPYC).", "a search for forms and paths with the learned potential PET-OMat-S 1.0, which only proposes structures (109 atoms): 1,386 s on 8 vCPUs (Intel Xeon).", "a stretch of the search for the lowest path, which is many r²SCAN relaxations and elastic bands, in our DFT code (109 atoms): 118 s on one H100."]}